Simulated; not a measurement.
{"formula": "ScCo4Zn", "space_group": "F-43m", "property": "magnetic moments under pressure", "method": {"name": "r²SCAN, from cells of slightly less and more volume with the shape and atoms relaxed, at 0 K", "program": "dft", "known_error": "In our tests of r²SCAN on three strongly magnetic metals, the net moment's fall with pressure was within 12% of the measured one in two of them, but three times too small in YFe₂, and in 29 crystals whose d ln m/d ln V was 1 or more, another meta-GGA found no magnetic order in half, and typically differed by a factor of two in the rest."}, "notes": ["The remaining notes are on the crystal's structure and ground state.", "r²SCAN puts the magnetic metals Cr, Fe and Co too low in energy beside many of their compounds, so one that has been made can seem unstable, most of all where that element is among its competing phases.", "r²SCAN can give a metal moments that are too large, or that the real one lacks, and can choose the wrong order."], "values": {"log_moment_slope_with_log_volume": 0.83, "hydrostatic_bulk_modulus_GPa": 153}, "structure": {"cell": {"a": 6.762}, "sites": [["Sc", "4a", 0, 0, 0], ["Co", "16e", 0.625, 0.625, 0.625], ["Zn", "4c", 0.25, 0.25, 0.25]], "relaxed_in": "r²SCAN", "starting_structure": "a calculated one from the Open Quantum Materials Database"}, "ground_state": {"method": "r²SCAN", "program": "dft", "energy_above_hull_meV_per_atom": 12, "magnetic_order": "ferromagnetic"}, "notes_on_the_results": {"notes": ["With 2% less and more volume (steps of 0.02 in ln V), and the shape and atoms relaxed, in the same magnetic order, the pressure changes by +3.19 and −2.93 GPa, which is a bulk modulus of 153 GPa.", "The integral of the spin density's size, which is 1.38 μB per atom, changes by −1.71% when squeezed and by +1.60% when stretched, so d ln m/d ln V is 0.83. The net moment changes by −0.080 and +0.073 μB per formula unit."]}, "run_times": {"this_property": ["r²SCAN relaxation in a fixed cell, 3 runs (6 atoms, 11×11×11 k-mesh, spin-polarised, 3 steps): 11 to 12 s each on 16 vCPUs (AMD EPYC), summing to 35 s."]}}